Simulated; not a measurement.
{"formula": "La2Cu2Ag3", "space_group": "C2/m", "property": "plasma frequency and Fermi velocity", "method": {"name": "r²SCAN", "program": "The DFT code and BoltzTraP2 26.3.1", "known_error": "In our tests on 28 metals, its plasma frequencies missed the measured ones by 13% in the median and were mostly too high, most of all in the magnets Fe and FeSn, at 1.7 and 2.6 times the measured."}, "notes": ["BoltzTraP2 interpolated the bands from 1063 irreducible k-points. The sums over the Fermi surface are at 300 K, without spin–orbit coupling. The plasma frequency is Drude's, unscreened. All electrons are taken to have one mean free path λ, which isn't calculated. Correlations that make electrons heavier are left out."], "structure": {"cell": {"a": 10.182, "b": 4.279, "c": 6.963, "beta": 100.57}, "sites": [["La", "4i", 0.3749, 0, 0.674], ["Cu", "4i", 0.0817, 0, 0.6559], ["Ag", "2a", 0, 0, 0], ["Ag", "4i", 0.3106, 0, 0.1348]], "relaxed_in": "r²SCAN", "starting_structure": "a calculated one from the Alexandria database"}, "values": {"plasma_frequency_eV": 3.68, "rms_fermi_velocity_1e5_m_per_s": 4.37, "resistivity_times_mean_free_path_1e-16_ohm_m2": 17.0, "lowest_plasma_frequency_eV": 3.03, "highest_plasma_frequency_eV": 4.03, "resistivity_times_mean_free_path_along_best_axis_1e-16_ohm_m2": 14.3, "resistivity_times_mean_free_path_along_worst_axis_1e-16_ohm_m2": 24.5}, "ground_state": {"method": "r²SCAN", "program": "dft", "energy_above_hull_meV_per_atom": 69, "magnetic_order": "none"}, "notes_on_the_results": {"notes": ["The plasma frequency is 4.03 eV along b, 3.90 at 25° from the normal to the ab plane and 3.03 at 6° from [10−1], with a root mean square of 3.68. On their own k-mesh, these sums have 0.58 states per eV and atom at the Fermi level.", "The resistivity times λ is 14.3 × 10⁻¹⁶ Ω m² along b, 15.2 at 23° from [101] and 24.5 along [10−1], with a harmonic mean of 17.0."]}, "run_times": {"this_property": ["r²SCAN single point with band energies, 5 runs (7 atoms, 300 k-points): from 7 s (bands at 320 k-points) to 14 s (bands at 1,063 k-points) on 16 vCPUs, summing to 52 s.", "BoltzTraP2, band interpolation and Boltzmann transport, 3 runs (7 atoms, 5 bands): from 4 s (164 irreducible k-points) to 6 s (1,063 irreducible k-points) on 4 vCPUs (AMD EPYC), summing to 14 s.", "Together these used 15 vCPU-minutes."]}}